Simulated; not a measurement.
{"formula": "Rb3La2CeS6", "space_group": "C2/m", "property": "orbital make-up of the electronic states", "method": {"name": "r²SCAN+rVV10, with Löwdin's projections of the states", "program": "our DFT code", "known_error": "In our tests on 61 crystals, our DFT code and VASP agreed within 0.05 eV on a centre and 1 point on a share nine times in ten, but another choice of orbitals often changes a share by 10 to 60% of itself, and typically moves a centre by 0.1 eV, or by 0.3 for an early metal's d and 0.7 for a metal's p."}, "notes": ["Our DFT code projects the states on free atoms' orbitals, made orthogonal by Löwdin's method, and our own script averages over energy, so counts and shares are approximate.", "A shell's centre is the mean energy of the middle 80% of its filled states, over all its element's atoms, and its marks are the means around their 10% and 90% points. Its count includes its share of the bonds, so a formally empty shell has one too.", "Energies are from the valence-band top, and states are counted down to −12 eV, or −17 for Rb 4p, La 5d, Ce 5d and S 3p. A shell may have gaps between its marks, so its centre is a mean and needn't be a level. Weight in a distant band can pull a mark far out, and the centre too.", "The shares of the highest filled and the lowest empty state are means over any states that are degenerate with them. Those within 0.3 eV can differ, since a flatter band nearby can outweigh that state.", "The rest of the states lies in shells that aren't named, such as most elements' outer s, or in no orbital, as between the atoms. Most metals' empty p shells aren't projected on, so their neighbours' counts and shares take in part of that weight.", "The d shells of La and Ce are wide enough to take in part of the neighbours' states, so their weight in the filled states can be too high.", "The f shell of La is empty in the free atom, so its count is mixed in from other states, and its weight in the filled states depends much on the projection.", "These states are calculated without spin–orbit coupling, which would split Ce 4f and Rb 4p.", "The remaining notes are on the crystal's structure and ground state.", "r²SCAN leaves the 4f electron of trivalent Ce at the Fermi level, which can make an insulator a metal. A partly filled 4f shell has several states in r²SCAN, and a calculation can end in one that is up to 0.1 eV per atom above the lowest.", "r²SCAN+rVV10 can choose the wrong magnetic order, or give one to a crystal that really has none."], "caution": "The crystal's structure or ground state is in some doubt; see the notes after the results.", "values": {"filled_shells": {"Rb 4p": {"electrons_per_atom": 6.0, "centre_eV": -11.75, "lower_mark_eV": -12.3, "upper_mark_eV": -11.5}, "La 5d": {"electrons_per_atom": 1.7, "centre_eV": null, "lower_mark_eV": null, "upper_mark_eV": -2.7}, "La 4f": {"electrons_per_atom": 0.2, "centre_eV": -2.49, "lower_mark_eV": -3.4, "upper_mark_eV": -2.2}, "Ce 5d": {"electrons_per_atom": 1.7, "centre_eV": null, "lower_mark_eV": null, "upper_mark_eV": -2.7}, "Ce 4f": {"electrons_per_atom": 1.2, "centre_eV": -0.26, "lower_mark_eV": -2.4, "upper_mark_eV": 0.0}, "S 3p": {"electrons_per_atom": 4.9, "centre_eV": -2.93, "lower_mark_eV": -3.7, "upper_mark_eV": -2.2}}, "shares_within_0.3_eV_of_the_valence_band_top_percent": {"Ce 4f": 99, "La 5d": 1}, "shares_within_0.3_eV_of_the_conduction_band_bottom_percent": {"Ce 4f": 72, "La 5d": 14, "Ce 5d": 4, "S 3p": 3, "La 4f": 1, "the rest": 6}, "shares_of_the_highest_filled_state_percent": {"Ce 4f": 100}, "shares_of_the_lowest_empty_state_percent": {"La 5d": 48, "Ce 5d": 24, "S 3p": 7, "the rest": 21}, "other_spins_edge_below_the_valence_band_top_eV": 2.02, "other_spins_edge_above_the_conduction_band_bottom_eV": 0.05, "top_and_bottom_have_opposite_spins": false}, "structure": {"cell": {"a": 7.41, "b": 12.835, "c": 7.989, "beta": 108.01}, "sites": [["Rb", "2a", 0, 0, 0], ["Rb", "4g", 0, 0.3333, 0], ["La", "4h", 0, 0.1666, 0.5], ["Ce", "2d", 0, 0.5, 0.5], ["S", "4i", 0.2363, 0, 0.7004], ["S", "8j", 0.232, 0.3347, 0.7004]], "relaxed_in": "r²SCAN+rVV10", "starting_structure": "a calculated one from the Alexandria database"}, "ground_state": {"method": "r²SCAN+rVV10", "program": "our DFT code", "energy_above_hull_meV_per_atom": 0, "magnetic_order": "ferromagnetic", "kind_of_order_is_decided_in_this_method": false}, "notes_on_the_results": {"notes": ["Part of La 5d lies far down, among the s bands, which pull its lower mark down to −12.6 eV, and can pull its centre too, which comes out at −4.22 eV, so neither is given as a value.", "Part of Ce 5d lies far down, among the s bands, which pull its lower mark down to −12.5 eV, and can pull its centre too, which comes out at −4.22 eV, so neither is given as a value.", "The highest energy at which Rb 4p holds most of the states is −11.22 eV, and the next band begins 6.95 eV above that.", "The remaining notes are on the crystal's structure and ground state.", "The magnetic order is undecided, since the lowest states are too close to rank with confidence. The spins lie 7.4 Å or more apart and hardly couple, so they would be paramagnetic at all but the lowest temperatures.", "Beside the open 4f shell of trivalent Ce, the gap in r²SCAN+rVV10 usually opens at the 4f levels, and one of this size was typically a third of HSE06's in our tests."]}, "run_times": {"this_property": ["Our DFT code, r²SCAN+rVV10 single point with density of states (12 atoms, 100 k-points, 648-point k-mesh for the density of states, spin-polarised): 2.2 min on 16 vCPUs (Intel Xeon)."]}}